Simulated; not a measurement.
{"formula": "Cr4Mn5", "space_group": "I4/mmm", "property": "plasma frequency and Fermi velocity", "method": {"name": "r²SCAN", "program": "The DFT code and BoltzTraP2 26.3.1", "known_error": "In our tests on 28 metals, its plasma frequencies missed the measured ones by 13% in the median and were mostly too high, most of all in the magnets Fe and FeSn, at 1.7 and 2.6 times the measured."}, "notes": ["BoltzTraP2 interpolated the bands from 220 irreducible k-points. The sums over the Fermi surface are at 300 K, without spin–orbit coupling. The plasma frequency is Drude's, unscreened. All electrons are taken to have one mean free path λ, which isn't calculated. Correlations that make electrons heavier are left out.", "These are the figures of the magnetic order that is given, and can change much with that order.", "The remaining notes are on the crystal's structure and ground state.", "r²SCAN puts the magnetic metals Cr, Fe and Co too low in energy beside many of their compounds, so one that has been made can seem unstable, most of all where that element is among its competing phases.", "r²SCAN can give a metal moments that are too large, or that the real one lacks, and can choose the wrong order.", "r²SCAN's large moments on Cr or Mn made several metals' volumes over 5% too large in our tests."], "structure": {"cell": {"a": 9.266, "c": 2.989}, "sites": [["Cr", "8i", 0.3346, 0, 0], ["Mn", "2a", 0, 0, 0], ["Mn", "8h", 0.3323, 0.3323, 0]], "relaxed_in": "r²SCAN", "starting_structure": "a calculated one from the Alexandria database"}, "values": {"plasma_frequency_eV": 3.97, "rms_fermi_velocity_1e5_m_per_s": 3.52, "resistivity_times_mean_free_path_1e-16_ohm_m2": 11.6, "lowest_plasma_frequency_eV": 3.68, "highest_plasma_frequency_eV": 4.11, "resistivity_times_mean_free_path_along_best_axis_1e-16_ohm_m2": 10.4, "resistivity_times_mean_free_path_along_worst_axis_1e-16_ohm_m2": 14.9}, "ground_state": {"method": "r²SCAN", "program": "dft", "energy_above_hull_meV_per_atom": 30, "magnetic_order": "antiferromagnetic"}, "notes_on_the_results": {"notes": ["The plasma frequency is 4.11 eV in the ab plane and 3.68 along c, with a root mean square of 3.97. On their own k-mesh, these sums have 0.69 states per eV and atom at the Fermi level.", "The resistivity times λ is 10.4 × 10⁻¹⁶ Ω m² in the ab plane and 14.9 along c, with a harmonic mean of 11.6."]}, "run_times": {"this_property": ["r²SCAN single point with band energies, 5 runs (18 atoms, 352 k-points, spin-polarised): from 27 s (bands at 45 k-points) to 97 s (bands at 320 k-points) on 16 vCPUs, summing to 5.1 min.", "BoltzTraP2, band interpolation and Boltzmann transport, 3 runs (18 atoms, 24 bands): from 8 s (45 irreducible k-points) to 9 s (220 irreducible k-points) on 4 vCPUs (AMD EPYC), summing to 26 s.", "Together these used 84 vCPU-minutes."]}}